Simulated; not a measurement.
{"material": "amorphous SiO₂/largely crystalline HfO₂ with an oxide layer of 75% B and 25% La", "family": "dipole layers between amorphous silica and largely crystalline hafnia", "design": {"dopant": "B", "codopant": "La", "share": 25}, "added_cations_1e14_per_cm2": {"B": 5.44, "La": 1.81}, "method": "Learned potentials made this structure. NEP89 quenched the two films, and PET-MAD relaxed them, and then, with every mass set to 25 u, melted the middle of the stack at 5000 K, held it at 3200 K for 4.5 ps, cooled it to 1400 K in 9 ps and then to 100 K, and relaxed it. r²SCAN at 500 eV (PAW, Γ point, dipole correction) then relaxed it for up to 12 steps, towards 0.12 eV/Å. Atoms tagged 0 stayed where the potentials put them, and those tagged 2 moved as one body. The undoped stacks' and crystalline oxides' values were calculated beforehand in the DFT code, with the same PAW files. A threshold shift is the vacuum step of a blank, which is the same stack with a layer of HfO₂, less this stack's.", "check_against_measurements": "This method missed its check: for six elements, differences between mean shifts were 0.32 V off, where 0.25 was allowed and predicting no change gives 0.44. That supports a large change's direction, and not its size. The other quantities are unchecked.", "limits": "There is no silicon channel, gate metal or fixed charge, and the layer was put at the interface by hand. The potentials have no explicit long-range electrostatics. PET-MAD's energies favour large dipoles more than r²SCAN's do, so it probably exaggerates differences between layers. The slab's free faces can set its gap. The melt's height is fixed by an assumed volume for each oxide, which the added thickness mostly repeats.", "note": "This is one small glass. Its step scatters from glass to glass by 0.6 to 1.2 V, depending on the layer, so only the mean of many is a prediction. A state's shares are as the DFT code divides it among the atoms, and another division would give other shares.", "zero_of_the_shifts": "The blank only adds HfO₂ to HfO₂, which should shift nothing, yet its vacuum step lies 0.26 ± 0.05 V from that of the stack with no layer, for an unknown cause. So the zero of these shifts is unsure by about that much, and those from the blank were mostly more negative than the measured ones.", "threshold_shift_of_all_cells_V": {"mean": -0.348, "standard_error": 0.078, "cells": 126, "mean_from_the_stack_with_no_layer": -0.085}, "r2SCAN": {"vacuum_step_hafnia_less_silica_eV": -2.415, "slab_gap_eV": 2.077, "highest_filled_state_shares": {"Si": 0.08, "O": 0.92, "Hf": 0.0, "B": 0.0, "La": 0.0}, "lowest_empty_state_shares": {"Si": 0.0, "O": 0.39, "Hf": 0.6, "B": 0.0, "La": 0.0}, "threshold_shift_V": 1.564, "largest_force_left_eV_per_angstrom": 0.085, "dopants": {"B": {"effective_coordination_number": 2.96, "oxygen_bond_angstrom": 1.375, "share_of_its_oxygens_on_Si": 0.06, "share_of_its_oxygens_on_Hf": 0.89}, "La": {"effective_coordination_number": 6.11, "oxygen_bond_angstrom": 2.456, "share_of_its_oxygens_on_Si": 0.45, "share_of_its_oxygens_on_Hf": 0.45}}, "Si_O_Si_bridges": 45, "oxygens_on_one_Si": 6, "O_O_bonds": 0}, "structure_from_the_learned_potentials": {"cell_angstrom": [10.5, 10.5, 29.0], "elements": "Si O Si O O O O O O Si O O O O Si Si O Si O Si O O O O Si O Si Si O O Si O O Si Si Si O O O Si O Si O O O Si Si Si Si O O O O O O O O O O O Si Si O O Si O O Si O O O O O O O Hf Hf O O Hf O O O Hf O O Hf O Hf O O Hf O Hf O O Hf Hf O O Hf O O Hf O O O O Hf Hf Hf O O O O O Hf O Hf O O O O O O O O Hf Hf O O O Hf Hf Hf O O O O O O Hf Hf O O B O O B O O B O La B O B O O O La B O O", "tags": "00010100001101010001111001111001111101100101001000011001000111011110001111212111112121212121211111221211212122221112212222211211122122121222122211111111111111111111", "positions_angstrom": [[9.522, 5.212, 6.512], [1.116, 10.161, 7.722], [8.882, 2.516, 6.505], [2.231, 9.097, 11.776], [2.77, 6.05, 5.679], [9.433, 3.223, 15.082], [8.828, 3.955, 5.728], [6.67, 3.954, 9.078], [2.35, 8.626, 5.797], [1.227, 9.735, 6.133], [0.28, 7.673, 12.468], [8.985, 5.662, 12.72], [7.623, 1.512, 6.238], [4.511, 8.353, 10.074], [9.323, 7.994, 6.452], [3.24, 4.441, 9.291], [2.025, 3.406, 5.417], [4.542, 7.228, 8.962], [2.175, 1.933, 7.468], [2.946, 0.052, 11.453], [8.627, 1.117, 10.718], [0.532, 1.886, 9.334], [2.565, 0.854, 12.787], [5.944, 7.46, 8.144], [6.15, 8.318, 6.764], [4.582, 10.476, 11.41], [9.266, 7.129, 12.15], [10.082, 7.922, 9.552], [2.567, 0.447, 9.889], [8.635, 5.38, 7.879], [1.447, 2.0, 6.01], [6.917, 9.618, 10.35], [5.514, 2.113, 13.6], [6.92, 8.94, 13.283], [9.411, 1.666, 12.065], [0.367, 3.277, 10.189], [1.71, 0.561, 5.29], [4.216, 3.169, 9.636], [5.793, 8.326, 12.313], [3.375, 7.465, 6.248], [9.518, 6.581, 5.669], [6.64, 1.623, 12.505], [7.717, 8.217, 6.344], [4.172, 5.765, 9.595], [3.365, 7.484, 7.873], [2.111, 4.739, 6.393], [1.701, 7.528, 11.517], [8.258, 4.146, 8.855], [6.875, 0.624, 7.404], [3.033, 4.495, 7.689], [9.944, 7.774, 7.958], [6.909, 0.071, 12.998], [0.072, 2.747, 11.723], [5.924, 9.937, 6.856], [8.842, 2.826, 8.103], [9.672, 9.433, 9.992], [4.935, 7.755, 5.792], [0.576, 4.932, 6.892], [10.242, 9.147, 5.763], [1.093, 7.566, 9.978], [8.322, 10.29, 9.846], [5.744, 2.661, 9.551], [5.98, 1.523, 8.396], [9.07, 7.063, 10.528], [5.487, 9.21, 10.994], [9.461, 4.15, 9.992], [8.34, 8.25, 12.922], [1.67, 0.915, 8.62], [10.326, 1.927, 6.133], [8.086, 10.448, 8.249], [1.76, 4.148, 9.981], [2.623, 6.388, 11.977], [3.238, 9.278, 15.078], [8.454, 1.297, 20.048], [1.408, 4.73, 23.706], [3.405, 4.651, 16.421], [8.414, 6.175, 22.176], [9.782, 8.685, 15.489], [10.319, 5.089, 18.926], [10.055, 7.369, 19.525], [2.903, 10.442, 18.932], [9.951, 2.091, 17.951], [6.657, 2.339, 21.7], [9.826, 3.102, 19.679], [1.402, 2.286, 23.643], [6.866, 1.233, 17.932], [3.157, 3.582, 23.282], [1.561, 3.758, 19.663], [6.658, 3.589, 23.286], [5.239, 8.981, 19.804], [4.912, 9.98, 23.702], [3.18, 2.147, 19.376], [10.155, 7.582, 21.685], [3.391, 8.459, 19.579], [8.021, 3.782, 19.516], [1.499, 4.358, 16.189], [8.828, 0.208, 18.351], [7.962, 7.681, 16.078], [6.662, 10.309, 21.889], [8.414, 9.987, 23.7], [6.562, 2.444, 19.628], [3.162, 5.053, 21.89], [3.479, 7.981, 17.753], [6.747, 7.754, 19.523], [10.158, 10.308, 21.879], [4.063, 6.324, 15.621], [3.156, 2.332, 21.695], [9.792, 7.616, 17.51], [4.912, 0.923, 22.18], [10.162, 8.836, 23.268], [1.409, 0.92, 22.168], [10.15, 2.336, 21.689], [4.977, 3.793, 19.571], [9.91, 0.504, 12.996], [5.095, 6.226, 19.958], [8.41, 2.294, 23.652], [4.912, 6.171, 22.179], [1.465, 6.275, 19.975], [3.163, 8.834, 23.273], [6.672, 7.587, 21.694], [3.165, 7.58, 21.69], [3.164, 10.305, 21.882], [4.906, 4.732, 23.71], [8.501, 8.987, 19.408], [1.21, 9.038, 19.728], [1.411, 7.539, 23.638], [1.222, 1.049, 19.972], [0.4, 2.737, 16.212], [4.488, 8.179, 16.082], [8.421, 7.543, 23.651], [6.661, 5.06, 21.897], [6.581, 7.476, 17.52], [8.409, 0.927, 22.174], [1.411, 6.166, 22.172], [8.287, 4.482, 14.099], [4.904, 2.289, 23.656], [10.462, 9.926, 17.442], [4.917, 7.54, 23.649], [8.411, 4.737, 23.707], [10.16, 5.053, 21.886], [4.884, 1.298, 20.062], [6.667, 8.837, 23.278], [10.157, 3.583, 23.278], [1.412, 9.98, 23.693], [6.157, 2.092, 11.026], [10.149, 8.775, 16.799], [4.354, 3.47, 15.055], [3.293, 2.548, 17.478], [1.641, 10.32, 19.466], [7.672, 9.891, 16.874], [8.068, 2.448, 12.773], [6.51, 0.138, 17.095], [8.174, 5.892, 15.456], [3.666, 1.072, 15.226], [1.082, 5.028, 19.453], [8.367, 6.504, 20.069], [5.391, 3.396, 14.178], [5.311, 10.314, 16.616], [6.321, 4.317, 13.96], [1.372, 1.274, 15.413], [0.971, 9.764, 13.907], [4.63, 5.106, 19.256], [3.747, 5.266, 18.263], [6.538, 8.465, 14.807]]}, "structure_after_r2SCAN": {"cell_angstrom": [10.5, 10.5, 29.0], "elements": "Si O Si O O O O O O Si O O O O Si Si O Si O Si O O O O Si O Si Si O O Si O O Si Si Si O O O Si O Si O O O Si Si Si Si O O O O O O O O O O O Si Si O O Si O O Si O O O O O O O Hf Hf O O Hf O O O Hf O O Hf O Hf O O Hf O Hf O O Hf Hf O O Hf O O Hf O O O O Hf Hf Hf O O O O O Hf O Hf O O O O O O O O Hf Hf O O O Hf Hf Hf O O O O O O Hf Hf O O B O O B O O B O La B O B O O O La B O O", "tags": "00010100001101010001111001111001111101100101001000011001000111011110001111212111112121212121211111221211212122221112212222211211122122121222122211111111111111111111", "positions_angstrom": [[9.522, 5.212, 6.512], [1.116, 10.161, 7.722], [8.882, 2.516, 6.505], [2.334, 9.185, 11.746], [2.77, 6.05, 5.679], [9.542, 3.404, 15.031], [8.828, 3.955, 5.728], [6.67, 3.954, 9.078], [2.35, 8.626, 5.797], [1.227, 9.735, 6.133], [0.363, 7.84, 12.441], [9.143, 5.803, 12.71], [7.623, 1.512, 6.238], [4.571, 8.348, 10.083], [9.323, 7.994, 6.452], [3.248, 4.45, 9.286], [2.025, 3.406, 5.417], [4.542, 7.228, 8.962], [2.175, 1.933, 7.468], [3.045, 0.122, 11.383], [8.648, 1.173, 10.716], [0.545, 1.888, 9.346], [2.68, 0.974, 12.694], [5.944, 7.46, 8.144], [6.15, 8.318, 6.764], [4.672, 10.536, 11.315], [9.362, 7.279, 12.134], [10.15, 8.005, 9.53], [2.632, 0.48, 9.837], [8.635, 5.38, 7.879], [1.447, 2.0, 6.01], [7.009, 9.618, 10.376], [5.605, 2.334, 13.56], [6.993, 9.092, 13.248], [9.442, 1.745, 12.05], [0.387, 3.301, 10.171], [1.71, 0.561, 5.29], [4.212, 3.166, 9.624], [5.841, 8.434, 12.346], [3.375, 7.465, 6.248], [9.518, 6.581, 5.669], [6.71, 1.764, 12.479], [7.717, 8.217, 6.344], [4.19, 5.764, 9.586], [3.365, 7.484, 7.873], [2.111, 4.739, 6.393], [1.782, 7.616, 11.486], [8.258, 4.146, 8.855], [6.875, 0.624, 7.404], [3.033, 4.495, 7.689], [9.944, 7.774, 7.958], [6.943, 0.218, 12.994], [0.126, 2.796, 11.714], [5.924, 9.937, 6.856], [8.842, 2.826, 8.103], [9.759, 9.528, 9.954], [4.935, 7.755, 5.792], [0.576, 4.932, 6.892], [10.242, 9.147, 5.763], [1.161, 7.664, 9.951], [8.377, 10.338, 9.838], [5.741, 2.676, 9.531], [5.98, 1.523, 8.396], [9.134, 7.176, 10.526], [5.55, 9.234, 10.968], [9.466, 4.156, 9.989], [8.403, 8.369, 12.916], [1.67, 0.915, 8.62], [10.326, 1.927, 6.133], [8.086, 10.448, 8.249], [1.768, 4.173, 9.97], [2.673, 6.465, 11.94], [3.392, 9.542, 14.995], [8.607, 1.697, 19.952], [1.568, 5.172, 23.614], [3.515, 4.954, 16.319], [8.574, 6.617, 22.084], [9.908, 8.957, 15.401], [10.489, 5.49, 18.819], [10.217, 7.775, 19.442], [3.081, 10.852, 18.844], [10.122, 2.444, 17.87], [6.817, 2.781, 21.608], [9.998, 3.496, 19.569], [1.562, 2.728, 23.551], [7.008, 1.597, 17.829], [3.317, 4.024, 23.19], [1.72, 4.161, 19.586], [6.818, 4.031, 23.194], [5.424, 9.401, 19.705], [5.072, 10.422, 23.61], [3.345, 2.557, 19.29], [10.315, 8.024, 21.593], [3.581, 8.869, 19.478], [8.198, 4.18, 19.418], [1.62, 4.65, 16.04], [8.97, 0.591, 18.24], [8.127, 7.919, 16.004], [6.822, 10.751, 21.797], [8.574, 10.429, 23.608], [6.735, 2.848, 19.512], [3.322, 5.495, 21.798], [3.682, 8.353, 17.68], [6.918, 8.162, 19.428], [10.318, 10.75, 21.787], [4.227, 6.624, 15.558], [3.316, 2.774, 21.603], [9.921, 7.964, 17.444], [5.072, 1.365, 22.088], [10.321, 9.278, 23.176], [1.569, 1.362, 22.076], [10.31, 2.778, 21.597], [5.168, 4.216, 19.442], [9.928, 0.584, 12.989], [5.199, 6.642, 19.859], [8.57, 2.736, 23.56], [5.072, 6.613, 22.087], [1.616, 6.678, 19.903], [3.323, 9.276, 23.181], [6.832, 8.029, 21.602], [3.325, 8.022, 21.598], [3.323, 10.747, 21.79], [5.066, 5.174, 23.618], [8.664, 9.384, 19.323], [1.377, 9.45, 19.627], [1.571, 7.981, 23.546], [1.4, 1.459, 19.891], [0.567, 3.002, 16.105], [4.665, 8.472, 15.974], [8.581, 7.985, 23.559], [6.82, 5.501, 21.805], [6.761, 7.791, 17.463], [8.569, 1.369, 22.082], [1.57, 6.608, 22.08], [8.405, 4.682, 14.084], [5.064, 2.731, 23.564], [10.574, 10.275, 17.319], [5.076, 7.982, 23.557], [8.571, 5.179, 23.615], [10.32, 5.495, 21.794], [5.058, 1.726, 19.985], [6.826, 9.279, 23.186], [10.317, 4.025, 23.186], [1.572, 10.422, 23.601], [6.192, 2.161, 11.008], [10.257, 9.11, 16.706], [4.489, 3.739, 15.01], [3.407, 2.925, 17.399], [1.823, 10.726, 19.38], [7.823, 10.238, 16.785], [8.135, 2.573, 12.746], [6.661, 0.484, 16.993], [8.317, 6.115, 15.434], [3.772, 1.344, 15.104], [1.24, 5.432, 19.366], [8.533, 6.914, 19.991], [5.519, 3.622, 14.132], [5.464, 10.659, 16.509], [6.455, 4.533, 13.908], [1.499, 1.53, 15.299], [1.101, 9.925, 13.822], [4.756, 5.515, 19.141], [3.848, 5.638, 18.164], [6.638, 8.676, 14.796]]}, "run_times": ["melt and quench of 2 cells with the learned potential PET-MAD, 64 runs (164 atoms): 2,804 to 8,060 s each on 4 vCPUs (AMD EPYC, Intel Xeon).", "r²SCAN relaxation, 128 runs (164 atoms): 140 to 1,223 s each on 16 vCPUs (AMD EPYC, Intel Xeon).", "HSE06 single point, 4 runs (164 atoms): 433 to 554 s each on 16 vCPUs (AMD EPYC)."]}